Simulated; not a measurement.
{"formula": "NaSm3SiS7", "space_group": "P6_3", "property": "surface energy and band edges", "of": {"face": "(1 0 -1 1)", "terminations": ["S (out of SmS), with half a plane of S at 0.80 Å, Sm (out of SmS) at 1.20 Å and Na at 1.64 Å beneath it as cut", "S (out of SmS), with half a plane of S at 0.38 Å, Sm (out of SmS) at 1.31 Å and Sm at 1.84 Å beneath it as cut"]}, "method": {"name": "r²SCAN on a slab", "program": "our DFT code"}, "notes": ["The cut isn't flat, but goes round some atoms.", "The cut breaks 15.9 Sm–S (2.84 to 3.12 Å) and 2.8 Na–S (2.72 Å) bonds per nm², for the two new faces together.", "The slab's two sides differ, so its energy and stress are their means, and any pair of numbers is in the order of the terminations.", "The slab is bare and stoichiometric. A learned potential (PET-OMat) chose its cut.", "The remaining notes are on the crystal's structure and ground state.", "Sm is calculated as trivalent, with its 4f electrons held in the core, so their moment and levels are left out. Its PAW file is pslibrary's, regenerated with an added f projector that was set by agreement with VASP.", "Sm's empty 4f level may really lie below the conduction band, and narrow the gap.", "The gap in r²SCAN is usually too narrow, unless a real 4f level lies inside it."], "caution": "Some of these results are doubtful; see the notes after them.", "values": {"mean_surface_energy_J_per_m2": null, "ionisation_energy_eV": null, "electron_affinity_eV": null}, "structure": {"cell": {"a": 10.153, "c": 5.735}, "sites": [["Na", "2a", 0, 0, 0], ["Sm", "6c", 0.1255, 0.3609, 0.2697], ["Si", "2b", "1/3", "2/3", 0.8582], ["S", "2b", "1/3", "2/3", 0.4918], ["S", "6c", 0.0898, 0.2585, 0.7488], ["S", "6c", 0.1129, 0.5901, 0.0045]], "relaxed_in": "r²SCAN", "starting_structure": "a calculated one from the Materials Project", "slab": {"atoms": 120, "thickness_A": 24.0, "surface_cell": {"a": 10.15, "b": 11.66, "gamma": 64.2}}}, "ground_state": {"method": "r²SCAN", "program": "our DFT code", "energy_above_hull_meV_per_atom": 24, "magnetic_order_without_4f_moments": "none"}, "notes_on_the_results": {"notes": ["As cut, the slab has an electric field inside, from a polar cut or from charge that passes between its sides, and it wasn't relaxed. Another termination of this face needn't have one. Such a field tilts a slab's levels, and makes its energy depend on its thickness. So its figures are unreliable, and none is given as a value."], "on_the_method": {"known_error": "None applies, since it gives no value."}}, "run_times": {"this_property": ["The learned potential PET-OMat, first guess at the structure, which DFT may not use (24 atoms): 10 s on 4 vCPUs (Intel Xeon).", "The learned potential PET-OMat, screening and relaxations of candidate slabs, 5 runs (at most 128 atoms): from 60 s (1 face) to 6.8 min (13 faces) on 16 vCPUs (AMD EPYC), summing to 12 min.", "Our DFT code, r²SCAN relaxation in a fixed cell, 6 runs (cell with vacuum): from 21 s (48 atoms, 6 k-points, 6 steps) to 1.7 min (72 atoms, 3 k-points, 8 steps) on 16 vCPUs, summing to 6.2 min.", "Our DFT code, r²SCAN single point, 20 runs: from 17 s (48 atoms, 8 k-points, cell with vacuum) to 29 min (120 atoms, 25 k-points, cell with vacuum) on 16 vCPUs, summing to 88 min.", "Our DFT code, r²SCAN single point, 5 runs (24 atoms): from 28 s (20 k-points) to 49 s (28 k-points) on 4 vCPUs (Intel Xeon), summing to 3.3 min.", "Our DFT code, r²SCAN single point with band energies, 3 runs (8 k-points, bands at 18 k-points, cell with vacuum): from 2.0 min (72 atoms) to 4.0 min (96 atoms) on 16 vCPUs (Intel Xeon), summing to 8.0 min.", "Our DFT code, r²SCAN single point with band energies, 2 runs (24 atoms, bands at 1 k-point): 25 s (16 k-points) and 39 s (36 k-points) on 4 vCPUs (Intel Xeon).", "Our DFT code, HSE06 single point with band energies (24 atoms, 36 k-points, bands at 2 k-points): 6.1 min on 16 vCPUs (Intel Xeon).", "Our DFT code, HSE06 single point, 3 runs (cell with vacuum): from 31 min (48 atoms, 6 k-points) to 86 min (72 atoms, 3 k-points) on 16 vCPUs (Intel Xeon), summing to 2.7 h.", "Together these used 75 vCPU-hours.", "These runs were for 7 cuts of its faces together."]}}